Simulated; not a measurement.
{"formula": "Ho3TaO7", "space_group": "C222_1", "property": "Bader charges", "method": {"name": "r²SCAN, with Bader's analysis of the density", "program": "our DFT code", "known_error": "In our tests on ten compounds of lanthanides with 4f in the core, our DFT code's charge on the lanthanide was 0.03 to 0.08 e higher than VASP's, and no other element's differed by more."}, "notes": ["Sites are numbered by element in the order of the structure's list, and are given only where an element's atoms differ by 0.05 e or more.", "A Bader charge is not an oxidation state: in a salt it's usually smaller, and in an alloy it also counts how the atoms share the space.", "Our own script averages the atoms' charges, and gives any maximum of the density on a bond between two like atoms of a non-metal or metalloid to those atoms.", "The values leave out spin–orbit coupling.", "The remaining notes are on the crystal's structure and ground state.", "Ho is calculated as trivalent, with its 4f electrons held in the core, so their moment and levels are left out. Its PAW file is pslibrary's, regenerated with an added f projector that was set by agreement with VASP.", "The gap in r²SCAN is usually too narrow, but the 4f levels that are left out, above all Pr's and Tb's, can really lie inside a wide gap, and make the real one narrower still.", "The ground state's values with spin–orbit coupling are our DFT code's without it, plus the changes that VASP finds in r²SCAN, since our DFT code can't add it with our PAW files that hold 4f electrons in the core."], "structure": {"cell": {"a": 7.48, "b": 10.425, "c": 7.38}, "sites": [["Ho", "4a", 0.0354, 0, 0], ["Ho", "8c", 0.2322, 0.2679, 0.759], ["Ta", "4a", 0.5019, 0, 0], ["O", "4b", 0, 0.1292, 0.25], ["O", "4b", 0, 0.5699, 0.25], ["O", "4b", 0, 0.8607, 0.25], ["O", "8c", 0.1797, 0.371, 0.0448], ["O", "8c", 0.2063, 0.377, 0.4757]], "relaxed_in": "r²SCAN", "starting_structure": "a calculated one from the Materials Project"}, "values": {"mean_charges_e": {"Ho": 2.22, "Ta": 3.04, "O": -1.38}, "charges_of_unlike_sites_e": {"O1": -1.45, "O2": -1.36, "O3": -1.42, "O4": -1.34, "O5": -1.38}, "mean_basin_volumes_Å3": {"Ho": 13.1, "Ta": 8.9, "O": 13.7}}, "ground_state": {"method": "r²SCAN", "program": "our DFT code", "energy_above_hull_meV_per_atom": 0, "magnetic_order_without_4f_moments": "none"}, "run_times": {"this_property": ["Our DFT code, r²SCAN single point with Bader charges (22 atoms, 128 k-points): 60 s on 4 vCPUs (AMD EPYC)."]}}